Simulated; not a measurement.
{"material": "amorphous SiO₂/largely crystalline HfO₂ with an oxide layer of 50% Ba and 50% Sr", "family": "dipole layers between amorphous silica and largely crystalline hafnia", "design": {"dopant": "Ba", "codopant": "Sr", "share": 50}, "added_cations_1e14_per_cm2": {"Ba": 3.63, "Sr": 3.63}, "method": "Learned potentials made this structure. NEP89 quenched the two films, and PET-MAD relaxed them, and then, with every mass set to 25 u, melted the middle of the stack at 5000 K, held it at 3200 K for 4.5 ps, cooled it to 1400 K in 9 ps and then to 100 K, and relaxed it. r²SCAN at 500 eV (PAW, Γ point, dipole correction) then relaxed it for up to 12 steps, towards 0.12 eV/Å. Atoms tagged 0 stayed where the potentials put them, and those tagged 2 moved as one body. The undoped stacks' and crystalline oxides' values were calculated beforehand in the DFT code, with the same PAW files. A threshold shift is the vacuum step of a blank, which is the same stack with a layer of HfO₂, less this stack's.", "check_against_measurements": "This method missed its check: for six elements, differences between mean shifts were 0.32 V off, where 0.25 was allowed and predicting no change gives 0.44. That supports a large change's direction, and not its size. The other quantities are unchecked. No measured shift was compared for Ba. Measured with Sr alone, in other stacks: the most negative of five caps of unknown dose (Kirsch et al., Applied Physics Letters, 2008), whose shifts were 0.25 to 0.6 V in size (Sivasubramani et al., VLSI Symposium 2007).", "limits": "There is no silicon channel, gate metal or fixed charge, and the layer was put at the interface by hand. The potentials have no explicit long-range electrostatics. PET-MAD's energies favour large dipoles more than r²SCAN's do, so it probably exaggerates differences between layers. The slab's free faces can set its gap. The melt's height is fixed by an assumed volume for each oxide, which the added thickness mostly repeats.", "note": "This is one small glass. Its step scatters from glass to glass by 0.6 to 1.2 V, depending on the layer, so only the mean of many is a prediction. A state's shares are as the DFT code divides it among the atoms, and another division would give other shares.", "zero_of_the_shifts": "The blank only adds HfO₂ to HfO₂, which should shift nothing, yet its vacuum step lies 0.26 ± 0.05 V from that of the stack with no layer, for an unknown cause. So the zero of these shifts is unsure by about that much, and those from the blank were mostly more negative than the measured ones.", "threshold_shift_of_all_cells_V": {"mean": -1.174, "standard_error": 0.09, "cells": 127, "mean_from_the_stack_with_no_layer": -0.912}, "r2SCAN": {"vacuum_step_hafnia_less_silica_eV": -2.25, "slab_gap_eV": 2.303, "highest_filled_state_shares": {"O": 0.93, "Si": 0.03, "Hf": 0.0, "Sr": 0.03, "Ba": 0.0}, "lowest_empty_state_shares": {"O": 0.4, "Si": 0.0, "Hf": 0.6, "Sr": 0.0, "Ba": 0.0}, "threshold_shift_V": 1.476, "largest_force_left_eV_per_angstrom": 0.061, "dopants": {"Ba": {"effective_coordination_number": 5.69, "oxygen_bond_angstrom": 2.699, "share_of_its_oxygens_on_Si": 0.61, "share_of_its_oxygens_on_Hf": 0.43}, "Sr": {"effective_coordination_number": 5.03, "oxygen_bond_angstrom": 2.507, "share_of_its_oxygens_on_Si": 0.67, "share_of_its_oxygens_on_Hf": 0.44}}, "Si_O_Si_bridges": 42, "oxygens_on_one_Si": 12, "O_O_bonds": 0}, "structure_from_the_learned_potentials": {"cell_angstrom": [10.5, 10.5, 30.0], "elements": "O O O O O O Si O O O O Si O Si O O O O O O Si Si O O O Si O O Si Si O O Si O O O Si Si O O O Si O Si O Si O O O O O Si Si Si O O Si Si O Si O Si O Si O O O Si O O O Si O O O Hf O O O Hf Hf Hf O O O Hf Hf O O O O O O O O O O O Hf O O Hf O Hf O Hf O O Hf Hf O O Hf O O Hf Hf Hf O O O O O Hf Hf Hf O O O O O O Hf O O O Hf Hf O O Hf Hf O O Sr O O Ba Sr Ba O Ba O Sr O O O Ba O Sr", "tags": "1000110101101101010001000110101111010011010010111001100011011011001000101211222212112122121222211111122121122121211221122221211112122112111222121111111111111111", "positions_angstrom": [[2.373, 4.971, 12.221], [0.661, 9.747, 8.446], [6.392, 0.08, 6.182], [7.056, 6.276, 8.071], [9.315, 1.32, 12.324], [6.618, 4.497, 10.049], [3.548, 4.322, 8.693], [1.186, 0.748, 13.775], [1.014, 5.761, 5.824], [0.13, 7.175, 11.002], [6.042, 7.556, 13.485], [2.032, 4.522, 6.122], [4.162, 6.816, 12.018], [6.33, 9.923, 10.144], [0.21, 8.219, 6.328], [8.712, 2.179, 9.775], [8.786, 9.761, 7.171], [3.611, 5.383, 9.884], [6.623, 9.384, 8.596], [3.448, 2.837, 9.341], [7.683, 5.137, 9.002], [5.045, 8.172, 12.276], [4.848, 4.446, 7.724], [6.923, 8.059, 6.246], [3.56, 4.6, 5.471], [10.339, 6.098, 9.781], [4.807, 4.132, 11.87], [0.083, 6.417, 8.235], [1.74, 9.791, 9.705], [8.781, 2.547, 8.196], [5.936, 8.551, 10.999], [2.32, 8.415, 10.231], [9.978, 6.883, 12.469], [4.212, 9.338, 12.991], [0.452, 0.403, 6.068], [0.904, 2.876, 12.221], [10.4, 6.648, 6.625], [6.131, 1.59, 6.749], [0.647, 4.745, 10.247], [3.327, 7.653, 15.952], [1.228, 3.154, 5.674], [0.901, 4.417, 11.811], [7.602, 1.926, 7.308], [0.953, 1.858, 6.634], [8.415, 7.249, 12.35], [5.069, 4.354, 6.117], [8.764, 5.82, 9.992], [5.318, 0.583, 10.45], [7.082, 2.577, 11.792], [2.431, 1.623, 7.244], [10.278, 2.245, 7.689], [0.088, 1.801, 13.223], [8.207, 1.488, 11.161], [3.51, 1.493, 8.436], [5.62, 2.829, 5.797], [5.017, 1.381, 7.902], [7.354, 6.588, 13.349], [6.441, 4.05, 11.6], [8.871, 6.285, 6.138], [3.76, 5.368, 11.481], [1.228, 0.146, 10.976], [7.275, 6.494, 6.48], [10.259, 5.234, 12.684], [2.641, 6.625, 16.959], [2.263, 4.556, 7.734], [8.531, 4.134, 8.064], [7.745, 10.486, 10.806], [10.399, 9.663, 7.001], [6.222, 5.468, 5.725], [3.064, 0.186, 9.245], [0.452, 3.601, 16.93], [7.186, 9.444, 7.061], [7.807, 8.826, 20.056], [4.044, 10.135, 24.517], [2.528, 9.693, 19.713], [9.319, 7.463, 20.357], [9.281, 2.488, 22.516], [7.541, 7.695, 24.472], [7.546, 10.138, 24.52], [5.792, 3.736, 24.1], [5.74, 2.727, 20.416], [7.543, 1.078, 22.995], [0.546, 1.282, 20.884], [7.429, 1.24, 20.882], [4.042, 2.442, 24.467], [0.672, 0.172, 19.094], [4.047, 6.322, 22.994], [9.294, 10.458, 22.706], [3.659, 5.318, 17.05], [4.041, 4.885, 24.525], [0.626, 6.575, 20.867], [2.287, 2.482, 22.514], [0.547, 4.882, 24.529], [9.289, 7.736, 22.514], [5.796, 10.459, 22.702], [7.495, 3.772, 20.548], [7.904, 6.466, 14.844], [1.034, 6.286, 16.858], [2.231, 2.889, 20.451], [7.534, 6.439, 20.842], [2.264, 4.461, 19.07], [5.796, 8.987, 24.092], [5.79, 2.486, 22.512], [4.097, 5.311, 19.14], [7.542, 4.887, 24.529], [9.185, 2.519, 20.415], [5.921, 6.576, 18.684], [0.537, 2.44, 24.47], [9.291, 3.737, 24.104], [5.982, 7.753, 20.314], [5.795, 5.206, 22.71], [4.027, 1.398, 20.806], [7.544, 6.325, 23.0], [4.061, 6.818, 20.751], [7.554, 10.067, 17.143], [2.297, 8.984, 24.092], [0.548, 6.319, 22.997], [7.289, 10.494, 19.036], [2.772, 7.085, 18.58], [2.303, 7.731, 22.508], [7.536, 2.444, 24.472], [4.051, 7.693, 24.465], [9.295, 5.21, 22.717], [2.149, 7.848, 20.323], [4.043, 1.073, 22.992], [0.342, 4.737, 18.474], [9.271, 6.254, 18.73], [5.376, 9.413, 19.355], [0.362, 3.759, 20.399], [0.552, 7.69, 24.464], [5.825, 1.429, 18.807], [2.295, 5.204, 22.707], [9.294, 8.989, 24.097], [2.199, 1.648, 18.823], [0.207, 8.75, 19.604], [0.545, 10.131, 24.523], [7.515, 4.975, 18.814], [3.985, 0.416, 18.892], [4.043, 3.952, 20.718], [2.292, 10.456, 22.703], [0.543, 1.072, 22.997], [2.293, 3.736, 24.1], [0.411, 0.066, 17.146], [5.796, 7.735, 22.508], [1.792, 8.928, 12.534], [6.978, 5.102, 12.74], [9.195, 0.934, 19.058], [8.647, 2.071, 16.613], [5.763, 5.729, 15.972], [3.443, 1.354, 11.755], [5.634, 4.054, 18.779], [5.109, 9.423, 15.575], [9.082, 3.61, 18.69], [1.795, 1.71, 16.13], [3.783, 0.433, 16.955], [10.023, 2.63, 14.498], [0.131, 7.582, 13.741], [9.832, 8.482, 16.208], [7.568, 4.595, 16.877], [9.918, 4.977, 15.174]]}, "structure_after_r2SCAN": {"cell_angstrom": [10.5, 10.5, 30.0], "elements": "O O O O O O Si O O O O Si O Si O O O O O O Si Si O O O Si O O Si Si O O Si O O O Si Si O O O Si O Si O Si O O O O O Si Si Si O O Si Si O Si O Si O Si O O O Si O O O Si O O O Hf O O O Hf Hf Hf O O O Hf Hf O O O O O O O O O O O Hf O O Hf O Hf O Hf O O Hf Hf O O Hf O O Hf Hf Hf O O O O O Hf Hf Hf O O O O O O Hf O O O Hf Hf O O Hf Hf O O Sr O O Ba Sr Ba O Ba O Sr O O O Ba O Sr", "tags": "1000110101101101010001000110101111010011010010111001100011011011001000101211222212112122121222211111122121122121211221122221211112122112111222121111111111111111", "positions_angstrom": [[2.381, 4.803, 12.186], [0.661, 9.747, 8.446], [6.392, 0.08, 6.182], [7.056, 6.276, 8.071], [9.348, 1.122, 12.205], [6.642, 4.457, 10.058], [3.548, 4.322, 8.693], [1.281, 0.569, 13.626], [1.014, 5.761, 5.824], [0.183, 7.043, 11.05], [6.072, 7.418, 13.38], [2.032, 4.522, 6.122], [4.118, 6.707, 12.039], [6.304, 9.845, 10.135], [0.21, 8.219, 6.328], [8.692, 2.124, 9.756], [8.786, 9.761, 7.171], [3.627, 5.369, 9.889], [6.623, 9.384, 8.596], [3.448, 2.837, 9.341], [7.683, 5.137, 9.002], [5.042, 8.053, 12.217], [4.848, 4.446, 7.724], [6.923, 8.059, 6.246], [3.56, 4.6, 5.471], [10.353, 6.039, 9.77], [4.824, 4.037, 11.862], [0.083, 6.417, 8.235], [1.76, 9.734, 9.672], [8.781, 2.547, 8.196], [5.896, 8.436, 10.923], [2.338, 8.34, 10.137], [10.023, 6.703, 12.504], [4.224, 9.195, 12.982], [0.452, 0.403, 6.068], [0.905, 2.723, 12.128], [10.4, 6.648, 6.625], [6.131, 1.59, 6.749], [0.628, 4.648, 10.205], [3.301, 6.944, 15.755], [1.228, 3.154, 5.674], [0.903, 4.27, 11.756], [7.602, 1.926, 7.308], [0.953, 1.858, 6.634], [8.458, 7.061, 12.406], [5.069, 4.354, 6.117], [8.771, 5.809, 9.992], [5.313, 0.514, 10.47], [7.105, 2.467, 11.789], [2.431, 1.623, 7.244], [10.278, 2.245, 7.689], [0.138, 1.573, 13.074], [8.203, 1.37, 11.105], [3.51, 1.493, 8.436], [5.62, 2.829, 5.797], [5.017, 1.381, 7.902], [7.352, 6.423, 13.361], [6.457, 3.934, 11.576], [8.871, 6.285, 6.138], [3.762, 5.259, 11.476], [1.239, 0.043, 10.969], [7.275, 6.494, 6.48], [10.278, 5.051, 12.682], [2.534, 5.967, 16.752], [2.263, 4.556, 7.734], [8.531, 4.134, 8.064], [7.723, 10.373, 10.787], [10.399, 9.663, 7.001], [6.222, 5.468, 5.725], [3.064, 0.186, 9.245], [0.313, 3.007, 16.818], [7.186, 9.444, 7.061], [7.633, 8.17, 19.84], [3.866, 9.472, 24.303], [2.355, 9.024, 19.53], [9.143, 6.822, 20.132], [9.102, 1.825, 22.301], [7.362, 7.032, 24.257], [7.368, 9.474, 24.306], [5.613, 3.073, 23.885], [5.582, 2.074, 20.208], [7.365, 0.414, 22.78], [0.368, 0.616, 20.681], [7.258, 0.577, 20.68], [3.864, 1.779, 24.252], [0.522, -0.468, 18.892], [3.868, 5.659, 22.78], [9.115, 9.795, 22.492], [3.515, 4.625, 16.856], [3.862, 4.222, 24.311], [0.446, 5.921, 20.639], [2.108, 1.819, 22.3], [0.368, 4.219, 24.315], [9.11, 7.073, 22.3], [5.617, 9.796, 22.488], [7.324, 3.118, 20.345], [7.798, 6.259, 14.89], [0.921, 5.666, 16.697], [2.074, 2.247, 20.255], [7.37, 5.787, 20.631], [2.099, 3.846, 18.925], [5.618, 8.324, 23.878], [5.611, 1.822, 22.297], [3.949, 4.647, 18.929], [7.363, 4.224, 24.315], [9.012, 1.861, 20.202], [5.765, 5.92, 18.473], [0.358, 1.777, 24.256], [9.112, 3.074, 23.89], [5.815, 7.09, 20.092], [5.617, 4.543, 22.496], [3.862, 0.734, 20.618], [7.365, 5.662, 22.785], [3.895, 6.148, 20.549], [7.411, 9.459, 16.954], [2.119, 8.321, 23.878], [0.369, 5.656, 22.783], [7.123, 9.853, 18.839], [2.679, 6.448, 18.365], [2.124, 7.068, 22.293], [7.358, 1.78, 24.258], [3.872, 7.03, 24.251], [9.116, 4.547, 22.503], [1.987, 7.176, 20.093], [3.865, 0.41, 22.778], [0.177, 4.128, 18.334], [9.084, 5.626, 18.504], [5.216, 8.742, 19.119], [0.188, 3.094, 20.213], [0.374, 7.027, 24.25], [5.658, 0.774, 18.612], [2.117, 4.541, 22.493], [9.116, 8.325, 23.883], [2.052, 1.006, 18.655], [0.039, 8.079, 19.315], [0.366, 9.468, 24.309], [7.342, 4.313, 18.577], [3.823, -0.25, 18.724], [3.897, 3.29, 20.514], [2.113, 9.793, 22.489], [0.364, 0.409, 22.782], [2.114, 3.072, 23.886], [0.288, -0.454, 16.954], [5.618, 7.071, 22.293], [1.803, 8.745, 12.446], [6.99, 4.921, 12.784], [9.03, 0.274, 18.866], [8.604, 1.432, 16.384], [5.598, 5.126, 15.71], [3.414, 1.243, 11.75], [5.481, 3.388, 18.559], [5.065, 8.814, 15.538], [8.904, 2.966, 18.493], [1.754, 1.212, 15.997], [3.637, -0.18, 16.804], [10.001, 2.29, 14.376], [0.168, 7.414, 13.763], [9.67, 7.89, 16.186], [7.413, 3.982, 16.624], [9.704, 4.497, 15.108]]}, "run_times": ["melt and quench of 2 cells with the learned potential PET-MAD, 64 runs (160 atoms): 2,020 to 5,320 s each on 4 vCPUs (AMD EPYC, Intel Xeon).", "r²SCAN relaxation, 127 runs (160 atoms): 115 to 1,219 s each on 16 vCPUs (AMD EPYC, Intel Xeon).", "HSE06 single point, 4 runs (160 atoms): 393 to 486 s each on 16 vCPUs (AMD EPYC)."]}